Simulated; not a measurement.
{"formula": "CaPdO(AsO4)", "space_group": "P-1", "property": "magnetic ground state among collinear orders", "method": {"name": "r²SCAN", "program": "dft", "known_error": "On insulators without a U in our tests, it told rightly whether a magnet has a net moment or is an antiferromagnet in 124 of 135, missed measured ordered moments by 0.4 μB on average, and gave an order to 9 of 22 that really have none. Its competing phases and elements may have used any of our builds. Put on one zero, their energies agreed within 0.13 meV per atom in nine of ten, but about one magnetic run in fifty ended in another state."}, "notes": ["The moments are spins alone, and a site's is that within a sphere whose radius is about 0.4 of its atom's shortest bond.", "A label such as Pd2 counts that element's sites, in the structure's order."], "caution": "Some of these results are doubtful; see the notes after them.", "structure": {"cell": {"a": 5.689, "b": 6.053, "c": 6.91, "alpha": 107.83, "beta": 98.16, "gamma": 111.4}, "sites": [["Ca", "2i", 0.3478, 0.6977, 0.2328], ["Pd", "1a", 0, 0, 0], ["Pd", "1b", 0, 0, 0.5], ["As", "2i", 0.3314, 0.6587, 0.7406], ["O", "2i", 0.0714, 0.9017, 0.2376], ["O", "2i", 0.0823, 0.6474, 0.8536], ["O", "2i", 0.2946, 0.3635, 0.5848], ["O", "2i", 0.3736, 0.8493, 0.6065], ["O", "2i", 0.4023, 0.2488, 0.0488]], "relaxed_in": "r²SCAN", "starting_structure": "a calculated one from the Alexandria database"}, "values": {"magnetic_order": "antiferromagnetic", "kind_of_order_is_decided_in_this_method": true, "net_moment_μB_per_formula_unit": 0.0, "site_moments_μB": {"Pd2": [0.26, -0.26], "Pd1": [0.66, -0.66], "O1": [0.24, -0.24], "O2": [0.08, -0.08], "O5": [0.05, -0.05]}, "list_of_orders_from_another_structure_or_filling": [{"order": "parallel spins", "energy_meV_per_magnetic_atom": 0}, {"order": "spins opposed in none of the Pd–Pd pairs at 3.44 Å and 1/4 at 5.86 Å", "energy_meV_per_magnetic_atom": 15.4}, {"order": "the ground state's order (spins opposed in none of the Pd–Pd pairs at 3.44 Å and half at 5.86 Å)", "energy_meV_per_magnetic_atom": 38}, {"order": "spins opposed in half of the Pd–Pd pairs at 3.44 Å and none at 5.86 Å", "energy_meV_per_magnetic_atom": 41}, {"order": "spins opposed in all of the Pd–Pd pairs at 3.44 Å and half at 5.86 Å (0.4 μB on Pd)", "energy_meV_per_magnetic_atom": 81}]}, "ground_state": {"method": "r²SCAN", "program": "dft", "energy_above_hull_meV_per_atom": 79}, "notes_on_the_results": {"notes": ["By their coarse meshes of k-points, the list's energies can be several meV off.", "The runs in the list of orders had another structure, spin state or filling of the orbitals than the ground state, so their energies don't measure the coupling of its spins.", "The crystal's relaxation began in space group C2/c with 16 atoms in the primitive cell, and didn't keep that symmetry.", "Spins are opposed in all of the Pd1–Pd1 pairs at 5.69 Å and in none at 6.05 Å. The spins form alternating (100) layers, 5.1 Å apart.", "This is the lowest state found from 11 collinear starts. The list's distances and energies, per magnetic atom, are from rougher runs with fewer k-points, on the structure to which parallel spins first relaxed. With the two compared states relaxed and with the full k-points, this state lies 10.8 meV per magnetic atom below parallel spins. The list leaves out further states, from +52 up. The atoms that count as magnetic here are half of the Pd.", "This order ends lower than in the list, after a relaxation that strains the crystal by up to 5.8% and shifts atoms by up to 0.29 Å.", "Parallel spins gain 113 meV per magnetic atom by a distortion that changes the crystal's symmetry, to which an opposed order led, and the comparison allows for that.", "Without a U, the gap in r²SCAN of a compound with moments on an open d shell can be several times too narrow."]}}